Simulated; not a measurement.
{"formula": "Li2S", "space_group": "Fm-3m", "property": "relaxed structure and ground state", "method": {"name": "revPBE+D3", "program": "dft", "in_general": "The crystal is relaxed with density functional theory in a plane-wave PAW code, using revPBE+D3, with spin. That is revPBE, a GGA functional, with the D3(BJ) correction for dispersion forces. DFT starts from a learned potential's guess (PET-MAD or PET-OMat) where that lies near the starting structure, and from the starting structure too where the guess goes far. A few collinear magnetic orders are tried wherever a moment survives, and the relaxation keeps the starting symmetry unless such an order lowers it. All this is at 0 K, for perfectly ordered crystals, without zero-point energy, spin–orbit coupling or a Hubbard U."}, "structure": {"cell": {"a": 5.499}, "sites": [["Li", "8c", 0.25, 0.25, 0.25], ["S", "4a", 0, 0, 0]], "relaxed_in": "revPBE+D3", "starting_structure": "a measured one from the Crystallography Open Database", "before_relaxation": {"space_group": "Fm-3m", "cell": {"a": 5.723}, "sites": [["Li", "8c", 0.25, 0.25, 0.25], ["S", "4a", 0, 0, 0]]}}, "values": {"volume_Å3_per_atom": 13.86, "density_g_per_cm3": 1.84, "formation_energy_eV_per_atom": -1.491, "band_gap_eV": 3.41, "least_direct_gap_eV": 4.96, "magnetic_order": "none"}, "measured": ["Measured at an unlisted temperature: a = 5.723 Å (Solid State Ionics, Proc. Symp. A2 Int. Conf. Adv. Mater. 1991, 325, 1992; COD 1539542). The relaxed volume is 11.3% smaller."], "notes_on_the_results": {"notes": ["Relaxed Li₂S: space group Fm-3m, 3 atoms in the primitive cell, 13.86 Å³ per atom, 1.84 g/cm³", "Neighbours: Li has 4 S at 2.38 Å [LiS₄ tetrahedron]. S has 8 Li at 2.38 Å [SLi₈ cube]. The shortest Li–Li distance is 2.75 Å.", "Formation energy: −1.491 eV per atom, from bcc Li (space group Im-3m) and orthorhombic S₈ (space group Fddd).", "Magnetism: no moments survive from a start with parallel spins.", "Band gap (revPBE+D3): 3.41 eV, indirect, from Γ to X. The least direct gap is 4.96 eV, at Γ."]}, "run_times": {"this_calculation": ["revPBE+D3 single point, 2 runs (3 atoms): 3 s (6×6×6 k-mesh, spin-polarised) and 4 s (1,024 k-points) on 4 vCPUs (Intel Xeon).", "revPBE+D3 relaxation (3 atoms, 6×6×6 k-mesh, 5 steps): 4 s on 4 vCPUs (Intel Xeon).", "revPBE+D3 single point with band energies, 4 runs (3 atoms, 6×6×6 k-mesh): from 3 s (bands at 11 k-points) to 10 s (bands at 17 k-points) on 4 vCPUs (Intel Xeon), summing to 21 s.", "s-dftd3, D3 dispersion energies at several volumes (3 atoms): 1 s on 4 vCPUs (Intel Xeon).", "Together these used 2.2 vCPU-minutes."]}}